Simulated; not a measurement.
{"formula": "HfCoSi", "space_group": "Cmcm", "property": "Bader charges", "method": {"name": "r²SCAN, with Bader's analysis of the density", "program": "our DFT code", "known_error": "In our tests on over 100 crystals, our DFT code's and VASP's mean charges of an element differed by 0.01 e in the median, and by about 0.3 e at most, in perchlorates, where our DFT code's match a calculation with all the electrons."}, "notes": ["A Bader charge is not an oxidation state: in a salt it's usually smaller, and in an alloy it also counts how the atoms share the space.", "Our own script averages the atoms' charges, and gives any maximum of the density on a bond between two like atoms of a non-metal or metalloid to those atoms.", "Electrons between the atoms, as in an electride, count as an atom's unless the density has a maximum there.", "The values leave out spin–orbit coupling.", "The remaining notes are on the crystal's structure and ground state.", "r²SCAN puts the magnetic metals Cr, Fe and Co too low in energy beside many of their compounds, so one that has been made can seem unstable, most of all where that element is among its competing phases."], "caution": "The crystal's structure or ground state is in some doubt; see the notes after the results.", "values": {"mean_charges_e": {"Hf": 1.53, "Co": -0.81, "Si": -0.72}, "mean_basin_volumes_Å3": {"Hf": 13.7, "Co": 13.7, "Si": 15.3}}, "structure": {"cell": {"a": 3.501, "b": 9.55, "c": 5.103}, "sites": [["Hf", "4c", 0, 0.299, 0.25], ["Co", "4a", 0, 0, 0], ["Si", "4c", 0, 0.5848, 0.25]], "relaxed_in": "r²SCAN", "starting_structure": "a calculated one from the Alexandria database"}, "ground_state": {"method": "r²SCAN", "program": "our DFT code", "energy_above_hull_meV_per_atom": 46, "magnetic_order": "none"}, "notes_on_the_results": {"notes": ["The remaining notes are on the crystal's structure and ground state.", "The crystal lies 46 meV per atom above another structure of this formula, one from the Materials Project in space group Pnma."]}, "run_times": {"this_property": ["Our DFT code, r²SCAN single point with Bader charges (6 atoms, 1,120 k-points): 44 s on 4 vCPUs (Intel Xeon)."]}}